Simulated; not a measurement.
{"formula": "NdCo2In", "space_group": "Pmma", "property": "phonon-limited electrical resistivity", "method": {"name": "Harmonic phonons and their coupling to each spin's electrons by linear response in PBEsol, without spin–orbit coupling, and then the Boltzmann equation with the spins held in the ground state's order, whose result our own script scales to the converged plasma energies", "program": "our DFT code", "known_error": "It leaves out magnons and disorder of the spins, and in our tests it gave 0.24 to 0.79 times the measured resistivities of seven magnets that are ordered at 300 K, and Fe's current a polarisation of 21%, against 77% measured in a film (arXiv:2412.20531), but no crystal in those tests has 4f moments."}, "notes": ["The mesh of phonons stands for a supercell 12 Å wide.", "The resistivity that is given without an axis is the inverse of the conductivity's mean over directions, any mean free path is a mean too, and each plasma energy a root mean square.", "The current is shared between the spins by Ziman's formula, as if only phonons scattered, and no collision flipped a spin.", "Magnons and disorder of the spins are left out. They add to the resistivity and mix the two spins' currents, the more so the nearer the ordering temperature is, which isn't calculated here. The 4f electrons of Nd are held in the core, so their moments neither scatter the carriers here nor count in telling which spin is the majority.", "A magnet's phonons are interpolated plainly, with no correction from the mesh for the Fermi surface, which can put λ a fifth or more off.", "These numbers are for spins that are held in order, which can itself make directions differ. If the real crystal orders only below 300 K, or not at all, then at 300 K its current isn't polarised, and any disordered moments may scatter more than the phonons do.", "It's in PBEsol since we don't run r²SCAN's linear response on magnets.", "The remaining notes are on the crystal's structure and ground state.", "Nd is calculated as trivalent, with its 4f electrons held in the core, so their moment and levels are left out. Its PAW file is pslibrary's, regenerated with an added f projector that was set by agreement with VASP.", "r²SCAN puts the magnetic metals Cr, Fe and Co too low in energy beside many of their compounds, so one that has been made can seem unstable, most of all where that element is among its competing phases.", "r²SCAN can give a metal moments that are too large, or that the real one lacks, and can choose the wrong order."], "caution": "Some of these results are doubtful; see the notes after them.", "structure": {"cell": {"a": 5.136, "b": 4.026, "c": 7.486}, "sites": [["Nd", "2e", 0.25, 0, 0.2993], ["Co", "2b", 0, 0.5, 0], ["Co", "2e", 0.25, 0, 0.9281], ["In", "2f", 0.25, 0.5, 0.6666]], "relaxed_in": "r²SCAN", "starting_structure": "a calculated one from the Materials Project"}, "values": {"resistivity_300K_microohm_cm": 47, "resistivity_by_axis_300K_microohm_cm": {"a": 44, "b": 42, "c": 59}, "current_weighted_mean_free_path_300K_nm": 6.4, "currents_spin_polarisation_towards_the_majority_percent": 75, "largest_size_of_that_polarisation_along_any_direction_percent": 77, "carriers_by_spin": {"majority": {"plasma_energy_eV": 2.5, "states_at_fermi_level_per_eV_per_atom": 0.23, "electron_phonon_coupling_lambda": 0.3, "transport_electron_phonon_coupling": 0.29}, "minority": {"plasma_energy_eV": 2.0, "states_at_fermi_level_per_eV_per_atom": 1.19, "electron_phonon_coupling_lambda": 1.21, "transport_electron_phonon_coupling": 1.25}}}, "ground_state": {"method": "r²SCAN", "program": "our DFT code", "energy_above_hull_meV_per_atom": 72, "magnetic_order_without_4f_moments": "ferromagnetic", "kind_of_order_is_decided_in_this_method": false}, "notes_on_the_results": {"notes": ["The values aren't for the structure given, but for the one to which it relaxes again in PBEsol, where its volume is 6.6% smaller and its cell's proportions change by 3%. The moments within its atoms' spheres are 38% below the ground state's, and its net moment is 2.10 μB per formula unit, against the ground state's 3.67.", "Any mean free path isn't scaled to the converged plasma energies, and its convergence wasn't checked. With an eighth of the points on the mesh for the Fermi surface, the resistivity differs by up to 3%. For any spin that carries much of the current, the full mesh's density of states is within 3% of the converged one. The phonons' own mesh wasn't refined. At q = (0, 0, 0.5), q = (0, 0.5, 0), q = (0, 0.5, 0.5), q = (0.5, 0, 0.5), q = (0.5, 0.5, 0) and q = (0.5, 0.5, 0.5) in the reciprocal axes of the cell that is given, where a distortion would double the primitive cell, the phonons are merely interpolated, so an instability there could be missed.", "The remaining notes are on the crystal's structure and ground state.", "The magnetic order is undecided, since the lowest states are too close to rank with confidence."]}, "run_times": {"this_property": ["Our DFT code, PBEsol single point, 2 runs (8 atoms, spin-polarised): 23 s (72 k-points) and 2.3 min (630 k-points) on 4 vCPUs (Intel Xeon).", "Our DFT code, PBEsol relaxation (8 atoms, 240 k-points, spin-polarised, 7 steps): 1.7 min on 16 vCPUs (Intel Xeon).", "Our DFT code, PBEsol DFPT electron–phonon coupling with its ground state and Boltzmann resistivity (8 atoms, 324 k-points, 12-point q-mesh, 6,144-point fine k- and q-mesh, spin-polarised): 29 min on 60 vCPUs (AMD EPYC).", "Together these used 30 vCPU-hours."]}}